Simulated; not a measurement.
{"formula": "K4BaV6O18", "space_group": "R3c", "property": "effective masses", "method": {"name": "r²SCAN without spin–orbit coupling or phonons, as the bare bands' conductivity masses, averaged over each edge's carriers at 300 K", "program": "The DFT code and BoltzTraP2 26.3.1"}, "notes": ["A carrier's mass is the harmonic mean over directions.", "The distance to the next band is the least at one k-point, among the states within 0.1 eV of the edge.", "A density-of-states mass gives the effective density of states at 300 K, and can lie under the conductivity mass where a band isn't parabolic.", "The remaining notes are on the crystal's structure and ground state.", "In a chromate or an alkali metal's vanadate, the gap in r²SCAN can be too wide, as four were by 15 to 23% in our tests."], "caution": "Some of these results are doubtful; see the notes after them.", "structure": {"cell": {"a": 13.559, "c": 18.81}, "sites": [["K", "6a", 0, 0, 0], ["K", "18b", -0.0037, 0.4191, 0.0009], ["Ba", "6a", 0, 0, 0.2604], ["V", "18b", 0.0613, 0.2398, 0.1454], ["V", "18b", 0.1389, 0.4109, 0.5196], ["O", "18b", -0.004, 0.343, 0.4881], ["O", "18b", 0.0167, 0.4896, 0.2519], ["O", "18b", 0.0272, 0.1545, 0.8833], ["O", "18b", 0.1061, 0.5494, 0.3869], ["O", "18b", 0.1445, 0.0324, 0.1181], ["O", "18b", 0.1999, 0.4254, 0.9541]], "relaxed_in": "r²SCAN", "starting_structure": "a calculated one from the Materials Project"}, "values": {"electron_mass_mₑ": 18, "electron_masses_by_direction_mₑ": {"in the ab plane": 19, "along c": 18}, "electron_density_of_states_mass_mₑ": 20, "effective_density_of_conduction_states_at_300_K_per_cm3": 2.2e+21, "conduction_bottom_at": "Γ", "distance_to_the_next_conduction_band_eV": 0.0, "hole_mass_mₑ": 13, "hole_masses_by_direction_mₑ": {"in the ab plane": 12, "along c": 17}, "hole_density_of_states_mass_mₑ": 11, "effective_density_of_valence_states_at_300_K_per_cm3": 9.1e+20, "valence_top_at": "Γ", "distance_to_the_next_valence_band_eV": 0.0}, "ground_state": {"method": "r²SCAN", "program": "dft", "energy_above_hull_meV_per_atom": 4, "magnetic_order": "none"}, "notes_on_the_results": {"notes": ["Three bands meet at the conduction bottom, to within 5 meV.", "Two bands meet at the valence top, to within 5 meV."], "on_the_method": {"known_error": "We have no test on bands as narrow as its electrons' and holes', whose masses depend strongly on the functional, and whose real carriers often hop as small polarons."}}, "run_times": {"this_property": ["r²SCAN single point with band energies, 5 runs (58 atoms, 3×3×3 k-mesh): from 17 s (bands at 1 k-point) to 7.4 min (bands at 320 k-points) on 16 vCPUs (AMD EPYC), summing to 16 min.", "BoltzTraP2, band interpolation and Boltzmann transport (58 atoms, 26 bands, 60 irreducible k-points): 6 s on 4 vCPUs (AMD EPYC).", "Together these used 4.3 vCPU-hours."]}}